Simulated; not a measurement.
{"formula": "LiZnGe", "space_group": "P-6m2", "property": "Bader charges", "method": {"name": "r²SCAN, with Bader's analysis of the density", "program": "our DFT code", "known_error": "In our tests on over 100 crystals, our DFT code's and VASP's mean charges of an element differed by 0.01 e in the median, and by about 0.3 e at most, in perchlorates, where our DFT code's match a calculation with all the electrons."}, "notes": ["Sites are numbered by element in the order of the structure's list, and are given only where an element's atoms differ by 0.05 e or more.", "A Bader charge is not an oxidation state: in a salt it's usually smaller, and in an alloy it also counts how the atoms share the space.", "Our own script averages the atoms' charges, and gives any maximum of the density on a bond between two like atoms of a non-metal or metalloid to those atoms.", "Electrons between the atoms, as in an electride, count as an atom's unless the density has a maximum there."], "structure": {"cell": {"a": 4.23, "c": 9.344}, "sites": [["Li", "1a", 0, 0, 0], ["Li", "2g", 0, 0, 0.3334], ["Zn", "1d", "1/3", "2/3", 0.5], ["Zn", "2i", "2/3", "1/3", 0.2065], ["Ge", "1f", "2/3", "1/3", 0.5], ["Ge", "2h", "1/3", "2/3", 0.1356]], "relaxed_in": "r²SCAN", "starting_structure": "a measured one from the Crystallography Open Database"}, "values": {"mean_charges_e": {"Li": 0.88, "Zn": 0.01, "Ge": -0.89}, "charges_of_unlike_sites_e": {"Zn1": 0.06, "Zn2": -0.01, "Ge1": -1.04, "Ge2": -0.82}, "mean_basin_volumes_Å3": {"Li": 3.6, "Zn": 18.3, "Ge": 26.3}}, "ground_state": {"method": "r²SCAN", "program": "our DFT code", "energy_above_hull_meV_per_atom": 0, "magnetic_order": "none"}, "run_times": {"this_property": ["Our DFT code, r²SCAN single point with Bader charges (9 atoms, 864 k-points): 25 s on 4 vCPUs (AMD EPYC)."]}}